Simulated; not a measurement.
{"formula": "ZnGa2O4", "space_group": "Fd-3m", "property": "point defect", "of": {"defect": "interstitial O"}, "method": {"name": "HSE06 supercell at one k-point, with the atoms held where r²SCAN left them after a search in PBEsol, and corrected for its size", "program": "VASP 6.6.1, with our DFT code for the band gap and the permittivities, and pydefect 0.10.1 for the correction", "known_error": "This sort of defect wasn't checked systematically, but donors' levels deeper than 0.1 eV were 0.3 eV from measured ones on average, and anion vacancies' 0.5 eV."}, "notes": ["VASP then ran HSE06 on six of the defect's structures and on the perfect cell, with the atoms held. Those are the states that were stable in r²SCAN or might become so, and the hybrid hasn't tested any other charge. The valence-band top is the perfect cell's highest level, moved by r²SCAN's step from its k-point to the true top, and the gap of 4.4 eV is HSE06's by our DFT code.", "Each charge's spin was chosen in PBEsol, at a k-point that splits degenerate levels, so a higher one may be the true one. Only its likeliest places were calculated, so a lower one may have been missed. Only the nearest neighbours are listed, so longer bonds may be left out.", "The remaining notes are on the crystal's structure and ground state.", "The gap in r²SCAN is typically 20 to 30% too narrow, by our tests."], "caution": "Some of these results are doubtful; see the notes after them.", "structure": {"origin_choice": 2, "cell": {"a": 8.328}, "sites": [["Zn", "8a", 0.125, 0.125, 0.125], ["Ga", "16d", 0.5, 0.5, 0.5], ["O", "32e", 0.2616, 0.2616, 0.2616]], "relaxed_in": "r²SCAN", "starting_structure": "a calculated one from the Materials Project"}, "values": {"host_band_gap_eV": 4.4, "stable_charges": [1, 0, -1, -2], "further_charges_may_be_stable": true, "transition_levels": [{"charges": "+1/0", "above_valence_band_eV": 1.22, "below_conduction_band_eV": 3.18}, {"charges": "0/-1", "above_valence_band_eV": 4.24, "below_conduction_band_eV": 0.16}, {"charges": "-1/-2", "above_valence_band_eV": 4.26, "below_conduction_band_eV": 0.14}]}, "ground_state": {"method": "r²SCAN", "program": "our DFT code", "energy_above_hull_meV_per_atom": 0, "magnetic_order": "none"}, "notes_on_the_results": {"notes": ["Charges from +4 to −2 were calculated, in a supercell of 84 atoms whose images lie 10.2 Å apart. There, at one mean-value k-point, away from Γ, VASP relaxed 25 defect structures with PBEsol, and then, with r²SCAN, the best at each charge that the defect held. A relaxation stops, often at its first step in the second functional, once it is predicted to gain under 4 meV more in the first or 8 meV in the second, and that gain is counted. One that runs out of steps may have up to 50 meV left. The size correction (after Kumagai and Oba) uses a static permittivity of 10.5.", "The study in r²SCAN has these doubts. The closed shell at a charge of +2 came out unstable beside a stable open one, from whose structure it wasn't started. So a lower form or spin of it may have been missed, and its energy and levels aren't settled. The hybrid ran only on its structures, so a level beside a charge of +2 isn't settled here either.", "As the Fermi level rises through the gap, the defect's charge goes from +1 to 0, then −1, then −2. (+1/0) lies 1.22 eV above the valence-band top and 3.18 eV below the conduction-band bottom. (0/−1) lies 4.24 eV above the valence-band top and 0.16 eV below the conduction-band bottom. (−1/−2) lies 4.26 eV above the valence-band top and 0.14 eV below the conduction-band bottom.", "Counting from the valence-band top, the study from r²SCAN's energies, in the same gap, has (+3/+1) at 0.09 eV; (+1/0) at 1.35 eV; (0/−1) at 4.00 eV; (−1/−2) at 4.34 eV. Not all of that study's levels are settled.", "At a charge of −2, it has 2 Zn at 1.89 to 1.97 Å, 2 Ga at 1.96 to 1.99 Å and 3 O at 2.15 to 2.30 Å. At a charge of −1, with one unpaired electron and 82% of the atoms' spin on two O, it has 1 Ga at 1.85 Å, 2 Zn at 2.00 to 2.16 Å and 2 O at 2.05 to 2.18 Å, and one O atom has moved 0.9 Å away from it. At a charge of 0, it has 1 O at 1.46 Å, and one O atom has moved 0.7 Å away from it. At a charge of +1, with one unpaired electron and 82% of the atoms' spin on two O, it has 1 O at 1.35 Å, and one O atom has moved 0.7 Å away from it.", "At a charge of +3, HSE06 leaves a force of 2.0 eV/Å, net of any in the perfect cell, on an atom of a localised state that misses being stable by 0.03 eV, so that state might gain up to some tenths of an eV by relaxing.", "That near the conduction-band bottom, and at so high a charge, (−1/−2) may not lie in the gap at all, given the error of the correction for the cell's size.", "The charge −1 is stable by only 0.01 eV, which is within this method's error, so it may not be stable at all. HSE06 often makes so wide a gap too narrow, by a few tenths of an eV or, in the widest, by over 2 eV, so levels may lie further from one edge or both than is given, and one just inside the true gap may be missed.", "The remaining notes are on the crystal's structure and ground state.", "Learned potentials relaxed some other structures of this formula and put them higher, and DFT didn't calculate them, so one may still be lower."]}, "run_times": {"this_property": ["Our DFT code, r²SCAN single point (14 atoms, 4×4×4 k-mesh): 5 s on 4 vCPUs (Intel Xeon Platinum 8259CL).", "Our DFT code, HSE06 single point with band energies (14 atoms, 4×4×4 k-mesh, bands at 1 k-point): 22 s on 16 vCPUs (AMD EPYC).", "Our DFT code, r²SCAN single point with band energies (14 atoms, 5×5×5 k-mesh, bands at 4 k-points): 6 s on 4 vCPUs (AMD EPYC).", "Our DFT code, r²SCAN DFPT Γ-point phonons, permittivity and Born charges with their ground state (14 atoms, 4×4×4 k-mesh, 4×4×4 k-mesh for the density and further k-points of its own for the field's response): 13 s on 16 vCPUs (AMD EPYC).", "pydefect, finite-size charge corrections, 31 runs: 1 to 3 s each on 4 vCPUs, summing to 66 s.", "Its runs, timed or not, include those on the perfect crystal, and the semilocal search for the defect's structures."]}}